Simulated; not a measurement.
{"formula": "FePd9Te2", "space_group": "P4/mmm", "property": "magnetocrystalline anisotropy and orbital moments", "method": {"name": "r²SCAN with spin–orbit coupling, in the projected form, by second variation, summed by tetrahedra", "program": "dft", "known_error": "On 20 ferromagnetic metals in our tests, given their measured structures and orders, it had the measured easy direction for 16 and the anisotropy constant within a factor of two for 10, but another order can reverse its sign. r²SCAN has no unique form for spins that can tilt. On 60 random magnets with small cells, in the DFT code but with smearing, older PAW data and coarser k-meshes, the spin–orbit part in its multicollinear form, which we trust less, differed from the projected form's by a median of 21%, and had the other sign for 6. In the projected form, second variation came within 10% of self-consistent runs for 56 of the 58 of those that had both."}, "notes": ["The anisotropy is for 0 K, and includes the dipolar energy. We haven't tested the orbital moments against measurements.", "An element's sites are numbered as they come in the structure.", "The remaining notes are on the crystal's structure and ground state.", "r²SCAN can give a metal moments that are too large, or that the real one lacks, and can choose the wrong order."], "caution": "The crystal's structure or ground state is in some doubt; see the notes after the results.", "structure": {"cell": {"a": 3.999, "c": 11.977}, "sites": [["Fe", "1a", 0, 0, 0], ["Pd", "1c", 0.5, 0.5, 0], ["Pd", "2e", 0, 0.5, 0.5], ["Pd", "2h", 0.5, 0.5, 0.3292], ["Pd", "4i", 0, 0.5, 0.1533], ["Te", "2g", 0, 0, 0.3238]], "relaxed_in": "r²SCAN", "starting_structure": "a calculated one from the Alexandria database"}, "values": {"anisotropy_constant_MJ_per_m3": -0.2, "anisotropy_energy_meV_per_magnetic_atom": -0.24, "easy_plane_at_right_angles_to": "c", "direction_is_clear_of_the_k_point_error": true, "orbital_moments_μB": {"spins along c": {"Fe": 0.042, "Pd1": 0.019, "Pd4": 0.02, "Te": -0.001}, "spins along a": {"Fe": 0.061, "Pd1": 0.022, "Pd4": 0.02, "Te": -0.002}}}, "ground_state": {"method": "r²SCAN", "program": "dft", "energy_above_hull_meV_per_atom": 83, "magnetic_order": "antiferromagnetic", "kind_of_order_is_decided_in_this_method": false}, "notes_on_the_results": {"notes": ["In the calculated order, spins are parallel out to 11.31 Å, and opposed in all of the Fe–Fe pairs at 11.98 Å and in none at 12.00 Å. The real crystal's pattern can be another.", "Spin–orbit coupling is added to the collinear state by second variation. In r²SCAN the spin moments within atomic spheres are Fe ±3.59, Pd1 ±0.21, Pd4 ±0.15 μB.", "The spins lie in the plane at right angles to c. Along c they cost 0.236 meV per magnetic atom more, so K = −0.197 MJ/m³, to within about 0.085 from the k-points and how they are summed.", "In meV per magnetic atom, the energy along a less that along c is made of −0.260 from spin–orbit coupling in second variation with smearing, +0.117 from removing the smearing and −0.093 from the dipolar fields between the atoms (without a sample's shape). Half the change in each element's spin–orbit energy is Fe −0.330, Pd +0.010, Te +0.157. That splits what two elements cause together equally between them, and would add up to the first part if second order were exact. Here the shares add up to −0.163, which is far from it, so they are at best a rough guide to which element causes the anisotropy.", "Orbital moments are means over a site's atoms, projected on orthogonalised (Löwdin) atomic orbitals, in second variation, and positive where parallel to the atom's spin.", "The dipolar part is summed over the spin density of the run without spin–orbit coupling. It leaves out each atom's field on itself, taking an atom to be all the points that lie nearest to it.", "In its projected form, r²SCAN sees the spin density only along the direction that is being tested, so a tilt of the spins away from that direction has no exchange field.", "The finest k-mesh has 784 points. The directions' energies are summed on it by tetrahedra, which have no smearing but converge more slowly with the k-mesh. The density, the spin and orbital moments and the elements' shares have a Gaussian smearing of 0.1 eV. The PAW data and the cutoff, of 561 eV, are the defaults of the DFT code.", "The remaining notes are on the crystal's structure and ground state.", "The magnetic order is undecided, since the lowest states are too close to rank with confidence."]}, "run_times": {"this_property": ["r²SCAN single point (24 atoms, 98 k-points, spin-polarised): 51 s on 8 vCPUs (Intel Xeon).", "NumPy and SciPy, dipolar sum over the spin density: 56 s on 8 vCPUs (Intel Xeon).", "r²SCAN single point with force-theorem magnetic anisotropy, continued from the converged state, 2 runs (24 atoms, 98 k-points, spin-polarised): 2.7 min and 8.8 min (784-point k-mesh for the non-self-consistent bands) on 8 vCPUs (Intel Xeon).", "Together these used 1.8 vCPU-hours."]}}